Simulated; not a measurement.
{"formula": "Pt2Ag4Au3", "space_group": "C2/m", "property": "optical response and colour of a metal", "method": {"name": "r²SCAN", "program": "dft", "known_error": "In our tests on 21 metals, its reflectance near 633 nm missed the measured one by 4 percentage points in the median, but by 19 to 28 in copper, TiN and AuAl₂, and in an earlier test by 38 in VN."}, "notes": ["The spectrum is that of independent particles, without local fields or spin–orbit coupling. The free electrons' damping isn't calculated, but taken as 0.1 eV. The transitions between bands are smeared by 0.1 eV, and their lifetimes, which would smooth peaks and dips, are left out.", "A reflectance is a flat surface's at normal incidence, and the colour is that of its mirror reflection in daylight. They and ε are means over polarisations. The film is free-standing and has that mean ε, and the sunlight is AM1.5G. The sphere is far smaller than the wavelength, and a value for a range is a mean over photon energy.", "r²SCAN puts the filled d bands of Ag and Au too high, so any transitions from them begin too low, in a true metal by some tenths of an eV.", "The lowest plasmon is taken as the first energy at which ε₁ rises through zero with an ε₂ under 2, or under 5 if that zero is sharp."], "values": {"unscreened_plasma_energy_of_free_electrons_eV": 6.09, "least_unscreened_plasma_energy_over_polarisations_eV": 5.66, "polarisation_of_plasmon_and_onset": "in the direction in which the crystal conducts best", "lowest_plasmon_eV": null, "interband_onset_eV": null, "reflectance_percent": {"450 nm": 53, "550 nm": 61, "633 nm": 64, "650 nm": 65}, "permittivity_at_633_nm": {"ε1": -9.6, "ε2": 15}, "interband_ε2": {"0.5 eV": 77, "0.75 eV": 31, "1 eV": 19, "1.25 eV": 22, "1.5 eV": 20, "2 eV": 14, "3 eV": 9.5, "5 eV": 5.0}, "plasmonic_quality_−ε1/ε2_at_633_nm": 0.64, "colour_CIELAB": {"L*": 82, "a*": 0, "b*": 7, "C*": 7}, "sunlight_absorbed_by_an_opaque_piece_percent": 31, "daylight_through_a_10_nm_film_percent": 31, "width_of_hyperbolic_range_eV": 0.0, "absorption_of_a_small_sphere_in_water_um2_per_um3": {"400 to 700 nm": 22, "700 to 1350 nm": 4.7}, "mean_interband_ε2_from_800_to_2500_nm": 29}, "structure": {"cell": {"a": 12.15, "b": 4.073, "c": 6.444, "beta": 108.71}, "sites": [["Pt", "4i", 0.33, 0, -0.0004], ["Ag", "4i", 0.2224, 0, 0.3313], ["Ag", "4i", 0.4452, 0, 0.6711], ["Au", "2a", 0, 0, 0], ["Au", "4i", 0.112, 0, 0.6687]], "relaxed_in": "r²SCAN", "starting_structure": "a calculated one from the Alexandria database"}, "ground_state": {"method": "r²SCAN", "program": "dft", "energy_above_hull_meV_per_atom": 31, "magnetic_order": "none"}, "notes_on_the_results": {"notes": ["The free electrons' plasma energy is 6.09 eV (6.5 nearly perpendicular to the bc plane, 6.1 along b and 5.7 at 4° from c). The plasmon is given for light polarised in the direction in which the crystal conducts best. That polarisation's ε₁ first rises through zero at 6.38 eV, but with an ε₂ of 3.8 that is too damped to count as a plasmon. With such a loss a zero counts only if its width is under a fifth of its energy, and this one's width is more than that energy. That polarisation has no plasmon up to 24 eV.", "For light polarised in the direction in which the crystal conducts best, the ε₂ of the transitions between bands is already over 1 at 0.3 eV, the lowest energy that is looked at, so no onset is given.", "At 633 nm, depending on the polarisation, the reflectance runs from 60 to 67%, a contrast of 7 points.", "The absorption of a small sphere of it in water has no strong, clear peak between 0.5 and 5 eV, but rises to 85 μm² per μm³ by 5 eV. The sphere's plasmon needs ε₁ near −3.5 and a small ε₂.", "From 5.97 eV to 6.70 eV, ε₁ is negative for one polarisation and positive for another. But to count as hyperbolic it has to be larger in size than ε₂ in both, and no such range is 0.05 eV wide. Within that stretch it comes nearest at 6.18 eV, where ε is −0.16 + 3.9i nearly perpendicular to the bc plane and 0.16 + 3.9i at 6° from c."]}, "run_times": {"this_property": ["r²SCAN single point with independent-particle optics (9 atoms, 432 k-points, 143 bands, k·p interpolation between the k-points): 2.1 min on 4 vCPUs (AMD EPYC)."]}}